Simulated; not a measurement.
{"formula": "SrFeO3", "space_group": "Pm-3m", "property": "relaxed structure and formation energy", "method": {"name": "r²SCAN", "program": "dft", "known_error": "On oxides and halides in our tests, it missed measured formation enthalpies by 0.07 eV per atom and volumes by 1% on average. Its competing phases and elements may have used any of our builds. Put on one zero, their energies agreed within 0.13 meV per atom in nine of ten, but about one magnetic run in fifty ended in another state."}, "notes": ["A learned potential took the relaxation's first steps, and DFT finished it. No distortion of lower symmetry was looked for, except any that an order of spins or orbitals brings, so the crystal may be unstable against one.", "The hull is built from a list of measured and predicted phases of these elements, in the same method. Most of those were relaxed by a learned potential and then loosely by DFT, which in a few left the potential's cell as it was.", "In our tests the cohesive energies of 22 transition metals missed by 0.4 eV per atom on average, and a compound carries its elements' errors in proportion.", "The states at the Fermi level are averaged over about 0.1 eV.", "The relaxed crystal is itself among the listed phases, one from the Materials Project.", "Without a U, r²SCAN can turn an insulating oxide or halide with moments into a metal.", "r²SCAN can give a metal moments that are too large, or that the real one lacks, and can choose the wrong order."], "values": {"formation_energy_eV_per_atom": -2.281, "energy_above_hull_meV_per_atom": 0, "cohesive_energy_eV_per_atom": 5.28, "band_gap_eV": 0.0, "states_at_fermi_level_per_eV_per_atom": 0.17, "unenhanced_sommerfeld_coefficient_mJ_per_K2_per_mol_of_atoms": 0.4, "density_g_per_cm3": 5.66, "volume_Å3_per_atom": 11.23, "magnetic_order": "ferromagnetic", "kind_of_order_is_decided_in_this_method": true, "net_moment_μB_per_formula_unit": 3.95, "dimensions_of_bonding": 3, "is_polar": false, "nearest_neighbours_Å": {"Fe–O": 1.91, "Sr–O": 2.71}, "neighbours": {"Sr": "12 O at 2.71 Å [SrO₁₂ cuboctahedron]", "Fe": "6 O at 1.91 Å [FeO₆ octahedron]", "O": "2 Fe at 1.91 Å (180° apart) and 4 Sr at 2.71 Å"}, "shortest_distances_of_other_pairs_Å": {"Sr–Fe": 3.32, "Sr–Sr": 3.83, "Fe–Fe": 3.83}, "lowest_mixture_of_other_formulas": [{"formula": "Sr16Fe16O47", "space_group": "I4/mmm", "share_of_atoms": 0.988, "formation_energy_eV_per_atom": -2.293, "structure_is_from": "the Materials Project"}, {"formula": "O2", "space_group": "C2/m", "share_of_atoms": 0.013, "formation_energy_eV_per_atom": -0.028, "structure_is_from": "the Materials Project"}], "energy_above_that_mixture_meV_per_atom": -16}, "measured": ["The measured magnetic order is antiferromagnetic, helical, k = (0.129, 0.129, 0.129), at 2 K, by neutron diffraction, on a single crystal (Reehuis et al., arXiv:1207.0921, 2012).", "The measured ordered moment of its Fe atoms is 2.96 μB, at 2 K, by neutron diffraction, on a single crystal (Reehuis et al., arXiv:1207.0921, 2012).", "The measured Néel temperature is 133 K, by neutron diffraction, on a single crystal (Reehuis et al., arXiv:1207.0921, 2012).", "The measured highest infrared-active phonon that isn't an LO mode is 559 cm⁻¹, at room temperature, by far-infrared ellipsometry, on a single crystal (Adler et al., arXiv:cond-mat/0512510, 2005).", "The measured resistivity is 750 μΩ cm, at room temperature, on an epitaxial film (Hong et al., Applied Physics Letters, 2017).", "The measured hyperfine field of its Fe atoms is 32.7 T, at 5 K, by Mössbauer spectroscopy, on a powder (Kolesnik et al., arXiv:cond-mat/0302214, 2003).", "The measured isomer shift of its Fe atoms is 0.059 mm/s, relative to α-iron, at 293 K, by Mössbauer spectroscopy, on a powder (Kolesnik et al., arXiv:cond-mat/0302214, 2003).", "A real order can be non-collinear, or repeat over a longer distance than any of the few arrangements that are calculated.", "An ordered moment that is measured by neutrons includes the orbital part, and in an antiferromagnet is lowered by zero-point fluctuations of the spins, while a calculated one is the spin within a sphere.", "Measured on SrFeO3 (Pm-3m): band gap 0.0 eV (film, ellipsometry).", "Measured: density 5.488 g/cm³ (perovskite, from unit-cell volume).", "Measured: saturation moment per atom 0.7 μB (in a saturating field, 4 K, pulsed-field magnetization along [111])."], "structure": {"cell": {"a": 3.829}, "sites": [["Sr", "1a", 0, 0, 0], ["Fe", "1b", 0.5, 0.5, 0.5], ["O", "3c", 0, 0.5, 0.5]], "relaxed_in": "r²SCAN", "before_relaxation": {"source": "a calculated one from the Materials Project", "space_group": "Pm-3m", "cell": {"a": 3.829}, "sites": [["Sr", "1a", 0, 0, 0], ["Fe", "1b", 0.5, 0.5, 0.5], ["O", "3c", 0, 0.5, 0.5]]}}, "notes_on_the_results": {"notes": ["Through its 12 O, Sr shares faces with 6 Sr and 8 Fe, and corners with 12 Sr. Through its 6 O, Fe shares faces with 8 Sr, and corners with 6 Fe (Fe–O–Fe 180°).", "The formation energy is relative to fcc Sr (ferromagnetic in r²SCAN, unlike the real metal; the moments lower that metal by about 8 meV per Sr atom), ferromagnetic bcc Fe and O₂ molecules.", "Learned potentials relaxed some other structures of this formula and put them higher, and DFT didn't calculate them, so one may still be lower. The nearest are in space groups C222_1 and P6_3/mmc, and are estimated to lie about 40 and 40 meV per atom higher."]}, "run_times": {"relaxation_and_ground_state": ["r²SCAN single point, 13 runs: from 4 s (5 atoms, 500 k-points, spin-polarised, light settings) to 53 s (20 atoms, 512 k-points, spin-polarised) on 4 vCPUs, summing to 2.4 min.", "r²SCAN relaxation, 2 runs (spin-polarised, 5 steps): 8 s (5 atoms, 686 k-points) and 24 s (20 atoms, 196 k-points) on 4 vCPUs.", "r²SCAN relaxation (10 atoms, 810 k-points, spin-polarised, 4 steps): 9 s on 16 vCPUs (Intel Xeon).", "r²SCAN single point with band energies, 2 runs (5 atoms, 2,048 k-points, spin-polarised): 8 s (bands at 4 k-points) and 24 s (bands at 140 k-points) on 4 vCPUs.", "Together these used 16 vCPU-minutes."]}}